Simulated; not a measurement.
{"material": "amorphous Al₉₄Hf₆ oxide", "family": "amorphous high-κ oxides", "design": {"base": "Al", "second": "Hf", "second_percent": 6, "third": null, "third_percent": 0, "fourth": null, "fourth_percent": 0, "nitrogen": 0}, "nominal_atomic_percent": {"Al": 37.15, "Hf": 2.37, "O": 60.47}, "method": "One cell of this glass, which learned potentials quenched from the melt and DFT then relaxed. One cell's values scatter about the glass's. Springs kept the hot anions from pairing. So fast a quench leaves more disorder than a real glass has, and the composition may really crystallise or unmix. VASP then calculated the cells in r²SCAN+rVV10 at one k-point, without spin. A cell counts as relaxed if no force is over 0.15 eV/Å. A learned potential proposes how the ions follow a strain or a field, and directions in which it slides are pinned. That can leave one cell's modulus a fifth too high. The moduli are Voigt's averages, an upper bound. Neighbours are counted within 1.32 times the cation's usual distance to its three nearest anions, and their means are over the cations. The mean bond length averages each kind of bond's median. The formation energy is from the elements' crystals and molecules, whose runs had their own cutoff and k-meshes, with no correction. The electrons' responses are plain r²SCAN's. The spectrum is of independent electrons on a finer mesh, with the empty bands raised by HSE06's shift. Tauc's line is fitted where α is 30,000 to 200,000 per cm, and no gap is given where it ends well below the cells' lowest transitions. The index is at 633 nm, from ε∞ in a finite field, with that spectrum's dispersion.", "check_against_measurements": {"summary": "Against measurements on dense films and bulk glasses of oxides and oxynitrides, this method's mean error, and its root-mean-square error in a change, were: density 1% low and 5% (45 cases); Young's modulus 18% low and 21% (29 cases); index 1% high and 3% (34 cases); dielectric constant κ 3% low and 37% (76 cases); Tauc gap 13% low and 23% (31 cases, and 1 with no value). Over amorphous materials of all sorts, they were 1% high and 2% for 50 bond lengths, and 1% high and 13% for 53 coordination numbers. No formation energy or thermal conductivity was compared.", "properties": {"density": {"bar": "met", "least_change_taken_as_resolved": "12%"}, "Young's modulus": {"bar": "missed, with an error in a change of 21% (23% among films), against a bar of 11% and 64% for predicting no change", "least_change_taken_as_resolved": "26%"}, "refractive index": {"bar": "missed, with an error in a change of 4.1% among films, against a bar of 3.5% and 19% for predicting no change", "least_change_taken_as_resolved": "7%"}, "dielectric constant κ": {"bar": "missed, with an error in a change of 37% (45% among films), against a bar of 15% and 90% for predicting no change", "least_change_taken_as_resolved": "57%"}, "Tauc gap": {"bar": "missed, with an error in a change of 23%, against a bar of 9% and 39% for predicting no change", "least_change_taken_as_resolved": "26%"}, "mean bond length": {"bar": "missed, with an error in a change of 2.7% among films, against a bar of 2% and 22% for predicting no change", "least_change_taken_as_resolved": "4%"}, "mean coordination number": {"bar": "missed, with an error in a change of 13% (15% among films), against a bar of 10% and 69% for predicting no change", "least_change_taken_as_resolved": "17%"}}}, "atoms_in_the_cell": {"Al": 38, "Hf": 2, "O": 61}, "density_g_per_cm3": 3.599, "youngs_modulus_gpa": 178.905, "mean_coordination": 4.675, "mean_bond_length_angstrom": 1.831, "formation_energy_ev_per_atom": -3.276, "static_dielectric_constant": 8.221, "refractive_index": 1.7, "tauc_gap_ev": 5.794, "bulk_modulus_gpa": 138.814, "shear_modulus_gpa": 69.602, "electronic_dielectric_constant": 2.846, "hse06_gap_between_levels_at_gamma_ev": 5.145, "failures": [], "structure_from_the_learned_potential": {"cubic_cell_side_angstrom": 10.293, "positions_angstrom": {"Al": [[1.629, 5.529, 3.052], [3.706, 6.043, 9.496], [0.059, 7.138, 6.417], [9.352, 4.606, 7.79], [5.503, 8.519, 8.875], [1.547, 1.666, 7.206], [8.278, 8.643, 4.854], [3.565, 7.087, 6.686], [3.063, 0.44, 2.607], [6.941, 3.7, 2.801], [9.42, 0.162, 2.527], [2.106, 3.342, 10.107], [1.058, 2.519, 3.803], [5.121, 4.898, 5.024], [1.129, 8.173, 8.651], [3.992, 6.524, 2.354], [8.031, 5.408, 0.318], [7.159, 6.616, 6.876], [6.339, 0.027, 6.107], [4.369, 8.936, 0.984], [9.383, 7.234, 2.36], [3.485, 10.063, 5.502], [6.369, 0.804, 1.995], [1.077, 9.117, 0.787], [9.628, 2.99, 1.328], [8.402, 8.956, 8.087], [6.997, 8.241, 1.775], [0.073, 0.847, 9.469], [4.036, 3.461, 7.474], [1.767, 4.609, 5.97], [7.731, 1.485, 9.559], [3.832, 3.399, 2.396], [4.054, 0.422, 8.345], [5.73, 2.388, 4.767], [7.178, 3.327, 6.945], [5.372, 7.678, 4.467], [0.683, 5.634, 0.26], [1.5, 8.462, 3.694]], "Hf": [[5.473, 3.343, 10.045], [9.221, 1.218, 5.957]], "O": [[6.51, 5.037, 10.013], [0.174, 8.68, 2.406], [6.498, 1.627, 0.475], [8.124, 9.814, 6.554], [5.411, 3.586, 6.391], [4.348, 3.39, 4.14], [5.514, 9.922, 7.632], [7.113, 1.729, 5.897], [5.259, 8.108, 2.581], [8.297, 4.152, 1.693], [8.521, 10.254, 9.232], [3.933, 7.02, 0.658], [1.883, 7.497, 7.226], [3.308, 5.472, 5.966], [0.336, 5.356, 6.774], [9.492, 5.185, 9.528], [6.506, 8.972, 4.936], [2.472, 7.095, 3.225], [7.73, 9.95, 2.005], [4.31, 7.231, 8.301], [6.783, 4.145, 4.487], [4.882, 0.804, 5.218], [0.822, 3.811, 0.961], [0.234, 5.954, 2.068], [4.706, 0.292, 2.045], [8.024, 7.703, 3.329], [9.84, 7.98, 7.941], [6.71, 1.955, 3.249], [2.814, 0.379, 7.023], [0.818, 1.813, 5.388], [8.228, 7.036, 1.005], [5.694, 6.483, 5.946], [9.865, 2.057, 2.864], [4.961, 6.07, 3.721], [7.042, 7.82, 8.184], [4.365, 4.588, 8.754], [2.392, 9.969, 4.098], [9.222, 2.229, 10.096], [9.2, 10.16, 4.306], [3.957, 8.351, 5.483], [4.322, 2.101, 8.537], [1.25, 4.284, 4.265], [2.127, 5.141, 9.621], [2.4, 3.226, 6.847], [9.047, 3.06, 6.939], [0.984, 7.425, 10.28], [1.431, 2.12, 9.026], [6.912, 2.637, 8.546], [0.458, 7.723, 4.841], [4.038, 9.534, 9.598], [3.581, 2.908, 0.631], [2.623, 9.349, 1.598], [5.505, 3.834, 1.809], [8.538, 7.219, 5.942], [1.235, 9.726, 9.378], [6.073, 8.652, 0.292], [0.019, 0.762, 7.537], [7.687, 5.04, 7.368], [3.03, 4.962, 2.205], [0.117, 0.347, 1.019], [2.486, 2.076, 2.849]]}}, "structure_relaxed_by_dft": {"cubic_cell_side_angstrom": 10.286, "positions_angstrom": {"Al": [[1.626, 5.53, 3.058], [3.711, 6.038, 9.49], [0.062, 7.131, 6.41], [9.347, 4.6, 7.785], [5.501, 8.511, 8.872], [1.537, 1.666, 7.2], [8.282, 8.632, 4.852], [3.59, 7.076, 6.669], [3.054, 0.447, 2.595], [6.939, 3.703, 2.808], [9.41, 0.164, 2.526], [2.108, 3.344, 10.096], [1.052, 2.52, 3.803], [5.105, 4.893, 5.023], [1.15, 8.164, 8.638], [3.99, 6.517, 2.358], [8.018, 5.412, 0.312], [7.146, 6.608, 6.874], [6.336, 0.025, 6.103], [4.367, 8.925, 0.989], [9.38, 7.228, 2.361], [3.472, 10.057, 5.492], [6.363, 0.805, 1.998], [1.077, 9.109, 0.781], [9.619, 2.994, 1.324], [8.403, 8.947, 8.084], [6.993, 8.235, 1.772], [0.075, 0.847, 9.466], [4.034, 3.443, 7.476], [1.768, 4.606, 5.967], [7.723, 1.479, 9.546], [3.828, 3.397, 2.394], [4.04, 0.412, 8.343], [5.721, 2.383, 4.767], [7.17, 3.33, 6.93], [5.373, 7.676, 4.455], [0.685, 5.629, 0.258], [1.499, 8.46, 3.688]], "Hf": [[5.474, 3.341, 10.043], [9.21, 1.214, 5.958]], "O": [[6.488, 5.054, 10.01], [0.175, 8.671, 2.402], [6.495, 1.625, 0.476], [8.119, 9.807, 6.555], [5.399, 3.574, 6.384], [4.344, 3.384, 4.135], [5.502, 9.907, 7.624], [7.105, 1.723, 5.896], [5.257, 8.112, 2.581], [8.284, 4.15, 1.685], [8.522, 10.241, 9.235], [3.935, 7.013, 0.662], [1.898, 7.486, 7.208], [3.313, 5.464, 5.943], [0.338, 5.35, 6.769], [9.481, 5.188, 9.519], [6.508, 8.962, 4.936], [2.476, 7.092, 3.234], [7.721, 9.945, 2.008], [4.318, 7.221, 8.293], [6.78, 4.141, 4.5], [4.878, 0.797, 5.215], [0.819, 3.811, 0.951], [0.235, 5.949, 2.068], [4.699, 0.296, 2.043], [8.019, 7.695, 3.328], [9.851, 7.986, 7.926], [6.702, 1.959, 3.249], [2.807, 0.378, 7.015], [0.818, 1.808, 5.386], [8.224, 7.036, 1.004], [5.67, 6.487, 5.954], [9.853, 2.063, 2.861], [4.984, 6.064, 3.71], [7.041, 7.815, 8.178], [4.359, 4.58, 8.745], [2.377, 9.973, 4.092], [9.211, 2.226, 10.089], [9.195, 10.148, 4.301], [3.953, 8.35, 5.466], [4.323, 2.087, 8.538], [1.243, 4.282, 4.268], [2.129, 5.139, 9.61], [2.396, 3.223, 6.847], [9.038, 3.061, 6.922], [0.981, 7.419, 10.271], [1.43, 2.12, 9.021], [6.908, 2.638, 8.536], [0.447, 7.715, 4.828], [4.033, 9.517, 9.594], [3.577, 2.904, 0.633], [2.622, 9.333, 1.602], [5.504, 3.831, 1.809], [8.528, 7.213, 5.946], [1.239, 9.719, 9.37], [6.073, 8.649, 0.291], [0.011, 0.768, 7.54], [7.68, 5.036, 7.365], [3.025, 4.959, 2.212], [0.121, 0.348, 1.023], [2.477, 2.083, 2.844]]}}, "run_times": ["melt and quench on the learned potential PET-MAD-S 1.6 (with VASP's single points, to correct its pressure), 6 runs (99 to 101 atoms): 2,658 to 8,806 s each on 4 vCPUs (AMD EPYC, Intel Xeon).", "r²SCAN+rVV10 relaxation in VASP, 6 runs (99 to 101 atoms): 248 to 369 s each on 16 vCPUs (AMD EPYC, Intel Xeon).", "r²SCAN response to a field in VASP, 4 runs (99 to 101 atoms): 515 to 837 s each on 16 vCPUs (AMD EPYC, Intel Xeon).", "r²SCAN+rVV10 force constants in VASP, 4 runs (99 to 101 atoms): 408 to 792 s each on 16 vCPUs (AMD EPYC).", "r²SCAN+rVV10 elastic constants in VASP, 6 runs (99 to 101 atoms): 553 to 937 s each on 16 vCPUs (AMD EPYC, Intel Xeon).", "HSE06 levels in VASP, 4 runs (99 to 101 atoms): 108 to 135 s each on 16 vCPUs (AMD EPYC).", "r²SCAN optical spectrum in VASP, 4 runs (99 to 101 atoms): 299 to 476 s each on 16 vCPUs (AMD EPYC, Intel Xeon)."]}